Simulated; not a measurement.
{"formula": "ZrVF6", "space_group": "Fm-3m", "property": "altermagnetism and spin splitting", "method": {"name": "r²SCAN+U (U = 1 eV on V)", "program": "dft", "known_error": "Its classing of a given order agreed with a second analysis for all 137 antiferromagnets in our tests, so it is as sure as the calculated order and structure."}, "notes": ["These values belong to the calculated collinear order, which may well not be the real one, and another order would have others.", "The remaining notes are on the crystal's structure and ground state.", "In our tests on five chlorides and bromides, the gap in r²SCAN with a U was up to 1.5 eV too narrow. We have tested no fluoride, whose gap may be several eV too narrow.", "r²SCAN+U can choose the wrong magnetic order, or give one to a crystal that really has none."], "values": {"is_altermagnet": false, "largest_spin_moment_within_a_sphere_μB": 2.26}, "structure": {"cell": {"a": 8.161}, "sites": [["Zr", "4a", 0, 0, 0], ["V", "4b", 0.5, 0.5, 0.5], ["F", "24e", 0.2468, 0, 0]], "relaxed_in": "r²SCAN+U (U = 1 eV on V)", "starting_structure": "a measured one from the Crystallography Open Database"}, "ground_state": {"method": "r²SCAN+U", "program": "dft", "energy_above_hull_meV_per_atom": 2, "magnetic_order": "antiferromagnetic"}, "notes_on_the_results": {"notes": ["In the calculated order, spins are opposed in 2/3 of the V–V pairs at 5.77 Å and in none at 8.16 Å. The real crystal's pattern can be another.", "It isn't an altermagnet, since a translation takes one spin's atoms to the other's, which makes the two spins' bands the same at every k-point. None of the orders that were searched is one."]}}